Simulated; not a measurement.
{"material": "amorphous Y₀.₈Ti₀.₂O₁.₆ on 4H-SiC", "family": "amorphous insulators on GaN and silicon carbide", "design": {"channel": "4H-SiC", "host": "Y", "guest": "Ti", "share": 0.2, "nitrogen": 0}, "what": "one cell of amorphous Y₀.₈Ti₀.₂O₁.₆", "formula": "Ti8Y32O64", "method": "Quenched from the melt with the learned potential PET-MAD, which also gave the vibrations, and relaxed with its cell in r²SCAN (our DFT code). The gap with vibrations is from one snapshot, so its difference from the gap at rest is noisy. A gap is at Γ. It passes over one filled level for every 20 anions, and up to as many empty ones that are spread over fewer than ten atoms. The optical permittivity is from r²SCAN in VASP.", "check_against_measurements": {"summary": "Barriers for holes were compared with 18 photoemission values from three groups, mostly of simple oxides on GaN. A change of insulator within one group's values was 0.63 eV off, against 1.03 eV for predicting no change, but among the metal oxides alone it was hardly better than predicting no change. Barriers for electrons failed the same check (1.6 eV off, no better than no change), and oxynitrides, the interface's own dipole and the other properties are unchecked.", "properties": {"barrier for holes": {"bar": "missed, with an error in a change of 0.63 eV, where 0.5 was allowed and predicting no change gives 1.03", "least_change_taken_as_resolved": "0.65 eV"}}, "failed": {"barrier for electrons": "an error in a change of 1.63 eV, against a bar of 0.50 and 1.60 for predicting no change"}}, "known_limit": "Against 12 measured cases on GaN and SiC, ten of this method's conduction edges were within about 0.8 eV, as often high as low. MgO's was about 3 eV too low, and that of an oxide of Al and Ti 1.5 eV too high. So a change in the barrier for electrons between insulators was no better than predicting none.", "caveats": ["By our own rule, a cell is partly crystallised if its cations' strongest Bragg peak is over half a perfect crystal's. Glassy ones have 0.15 to 0.4 of it, and some lie between.", "The hybrid's gaps of these glasses can miss those of real films by about 2 eV either way. Silica's is 9.9 eV against a measured 8.9 (Afanas'ev and Stesmans, 2000), and MgO's barriers on GaN are 2.3 eV for holes and 0.1 for electrons, against a measured 1.2 and 2.8 (Supardan and colleagues, 2019)."], "quench_ps": 13.8, "partly_crystallised": false, "density_g_cm3": 4.741, "optical_permittivity_zz": 3.967, "gap_ev": {"r2scan": 3.842, "hse06": 4.912, "dielectric_dependent_pbe0": 5.701, "dielectric_dependent_pbe0_with_vibrations": 5.476}, "cations": {"Ti": {"anions_around": 5.375, "median_bond_angstrom": 1.909}, "Y": {"anions_around": 6.656, "median_bond_angstrom": 2.319}}, "largest_force_left_ev_angstrom": 0.035, "structure_from_learned_potential": {"lattice_angstrom": [[11.485, 0.0, 0.0], [0.0, 11.485, 0.0], [0.0, 0.0, 11.485]], "sites_fractional": [["Ti", 0.0811, 0.9386, 0.9897], ["Y", 0.1522, 0.6198, 0.3213], ["O", 0.9426, 0.0922, 0.0519], ["Y", 0.3292, 0.0737, 0.0589], ["O", 0.8929, 0.4667, 0.6881], ["O", 0.0919, 0.0641, 0.8698], ["O", 0.7373, 0.4621, 0.9819], ["Y", 0.9093, 0.8145, 0.4792], ["O", 0.2004, 0.8436, 0.6776], ["Y", 0.8432, 0.6418, 0.7409], ["Ti", 0.3582, 0.3727, 0.1388], ["O", 0.4076, 0.6547, 0.244], ["Y", 0.8415, 0.925, 0.0848], ["Y", 0.0333, 0.4239, 0.8066], ["Ti", 0.3952, 0.2421, 0.5276], ["Y", 0.2327, 0.4462, 0.5639], ["O", 0.6559, 0.556, 0.2156], ["O", 0.9275, 0.2298, 0.4841], ["O", 0.8823, 0.0734, 0.7179], ["O", 0.8641, 0.6279, 0.114], ["O", 0.7551, 0.2692, 0.2119], ["Y", 0.3501, 0.4231, 0.85], ["Y", 0.2329, 0.1695, 0.7582], ["O", 0.6527, 0.2866, 0.7203], ["Y", 0.7984, 0.6565, 0.2924], ["O", 0.7263, 0.0742, 0.4165], ["O", 0.7263, 0.3581, 0.504], ["Y", 0.5625, 0.9177, 0.067], ["Y", 0.1972, 0.6877, 0.7776], ["O", 0.9989, 0.2913, 0.2002], ["O", 0.3642, 0.4873, 0.0327], ["O", 0.3482, 0.0821, 0.8768], ["O", 0.7059, 0.8117, 0.1663], ["O", 0.0064, 0.8448, 0.1058], ["Y", 0.5915, 0.1808, 0.2511], ["O", 0.4977, 0.2994, 0.8997], ["Y", 0.5182, 0.1205, 0.8023], ["Y", 0.346, 0.6842, 0.058], ["O", 0.4925, 0.1669, 0.4283], ["O", 0.8895, 0.9482, 0.3025], ["O", 0.4971, 0.344, 0.2036], ["O", 0.5719, 0.6058, 0.466], ["Y", 0.7634, 0.1854, 0.5919], ["Y", 0.0344, 0.9424, 0.714], ["O", 0.0155, 0.6292, 0.8328], ["O", 0.0763, 0.8952, 0.4961], ["O", 0.2188, 0.6545, 0.5227], ["Y", 0.8541, 0.4222, 0.1462], ["O", 0.2514, 0.248, 0.1284], ["O", 0.737, 0.1023, 0.9046], ["O", 0.9892, 0.7194, 0.3397], ["O", 0.6427, 0.053, 0.6603], ["O", 0.9241, 0.2639, 0.8824], ["Y", 0.9033, 0.4366, 0.4947], ["O", 0.3825, 0.8848, 0.1221], ["Y", 0.5375, 0.7429, 0.8113], ["Y", 0.0261, 0.6488, 0.0276], ["O", 0.4417, 0.3987, 0.4879], ["O", 0.1589, 0.8133, 0.9303], ["O", 0.2444, 0.2511, 0.4715], ["Y", 0.0807, 0.9254, 0.2797], ["O", 0.8759, 0.491, 0.3194], ["O", 0.1941, 0.3092, 0.8831], ["Y", 0.5217, 0.9932, 0.5264], ["O", 0.0158, 0.4448, 0.0104], ["O", 0.1015, 0.4488, 0.4198], ["O", 0.0844, 0.1241, 0.3584], ["O", 0.2178, 0.8093, 0.3384], ["O", 0.0969, 0.3126, 0.6327], ["Ti", 0.7106, 0.9447, 0.3181], ["Y", 0.4028, 0.8267, 0.3059], ["Y", 0.07, 0.2538, 0.0256], ["Y", 0.5031, 0.509, 0.3142], ["O", 0.3695, 0.6445, 0.8444], ["O", 0.884, 0.8246, 0.6704], ["O", 0.124, 0.0828, 0.6222], ["O", 0.7215, 0.8085, 0.4187], ["O", 0.7296, 0.7402, 0.8687], ["O", 0.5665, 0.9324, 0.8697], ["O", 0.406, 0.1132, 0.6355], ["O", 0.1586, 0.0082, 0.1118], ["O", 0.1745, 0.641, 0.1359], ["Y", 0.6867, 0.306, 0.9063], ["Ti", 0.8965, 0.1085, 0.8856], ["Ti", 0.661, 0.6991, 0.5484], ["Y", 0.7422, 0.9278, 0.7702], ["O", 0.2926, 0.44, 0.2646], ["O", 0.5261, 0.7301, 0.0035], ["O", 0.817, 0.64, 0.5313], ["O", 0.3719, 0.8732, 0.4961], ["O", 0.201, 0.5038, 0.7389], ["O", 0.5046, 0.1006, 0.1031], ["Y", 0.6857, 0.6344, 0.0419], ["Ti", 0.222, 0.8169, 0.5186], ["O", 0.5488, 0.9502, 0.3269], ["O", 0.6417, 0.6041, 0.6899], ["Ti", 0.0836, 0.1915, 0.523], ["Y", 0.8864, 0.1583, 0.2919], ["Y", 0.157, 0.3025, 0.2996], ["Y", 0.5979, 0.4328, 0.6054], ["O", 0.7154, 0.035, 0.1818], ["O", 0.6019, 0.8243, 0.6342], ["O", 0.9174, 0.9259, 0.8991], ["O", 0.357, 0.3267, 0.6791]]}, "structure_after_r2scan": {"lattice_angstrom": [[11.653, -0.111, 0.267], [-0.111, 11.259, 0.228], [0.267, 0.228, 11.364]], "sites_fractional": [["Ti", 0.114, 0.9243, 0.9883], ["Y", 0.1527, 0.6341, 0.3183], ["O", 0.9488, 0.0767, 0.0727], ["Y", 0.3536, 0.0991, 0.0506], ["O", 0.8864, 0.4449, 0.6967], ["O", 0.0881, 0.0655, 0.8726], ["O", 0.7252, 0.4659, 0.9848], ["Y", 0.9076, 0.8093, 0.4699], ["O", 0.2014, 0.8564, 0.6741], ["Y", 0.8358, 0.6319, 0.7444], ["Ti", 0.3699, 0.3712, 0.1226], ["O", 0.3888, 0.6632, 0.2492], ["Y", 0.863, 0.8906, 0.0884], ["Y", 0.0347, 0.4188, 0.8057], ["Ti", 0.3912, 0.2434, 0.5184], ["Y", 0.2303, 0.4515, 0.5526], ["O", 0.641, 0.5608, 0.2156], ["O", 0.9244, 0.2457, 0.5255], ["O", 0.8836, 0.0615, 0.7388], ["O", 0.8629, 0.6481, 0.1026], ["O", 0.7474, 0.2647, 0.1614], ["Y", 0.3384, 0.4275, 0.8533], ["Y", 0.2242, 0.164, 0.7518], ["O", 0.6324, 0.2876, 0.7989], ["Y", 0.7863, 0.6451, 0.2901], ["O", 0.7252, 0.0784, 0.3864], ["O", 0.7137, 0.3606, 0.5505], ["Y", 0.5884, 0.9304, 0.0415], ["Y", 0.2067, 0.6871, 0.7627], ["O", 0.9979, 0.293, 0.1865], ["O", 0.3623, 0.5049, 0.0309], ["O", 0.3394, 0.0802, 0.871], ["O", 0.7004, 0.8067, 0.1663], ["O", 0.0447, 0.8433, 0.1193], ["Y", 0.5984, 0.1681, 0.2495], ["O", 0.4304, 0.2961, 0.9708], ["Y", 0.5066, 0.1346, 0.784], ["Y", 0.3382, 0.697, 0.0561], ["O", 0.4895, 0.179, 0.416], ["O", 0.8953, 0.9367, 0.2971], ["O", 0.5109, 0.3432, 0.1854], ["O", 0.5711, 0.5984, 0.4682], ["Y", 0.7877, 0.2406, 0.6823], ["Y", 0.0267, 0.9266, 0.7092], ["O", 0.0191, 0.6352, 0.8122], ["O", 0.0725, 0.8922, 0.4931], ["O", 0.2211, 0.6641, 0.5263], ["Y", 0.8605, 0.4249, 0.1226], ["O", 0.2494, 0.2536, 0.1314], ["O", 0.7714, 0.9988, 0.9395], ["O", 0.9784, 0.6908, 0.349], ["O", 0.6508, 0.0857, 0.6567], ["O", 0.921, 0.2424, 0.8861], ["Y", 0.8909, 0.4439, 0.4906], ["O", 0.3998, 0.9111, 0.1169], ["Y", 0.5323, 0.746, 0.8059], ["Y", 0.0337, 0.6527, 0.0142], ["O", 0.4249, 0.41, 0.491], ["O", 0.1947, 0.7925, 0.939], ["O", 0.2435, 0.2547, 0.4679], ["Y", 0.0899, 0.954, 0.2768], ["O", 0.8503, 0.4688, 0.3101], ["O", 0.1878, 0.3044, 0.879], ["Y", 0.5352, 0.0047, 0.522], ["O", 0.0123, 0.4556, 0.9953], ["O", 0.0953, 0.4551, 0.42], ["O", 0.0712, 0.1381, 0.361], ["O", 0.2175, 0.8279, 0.3306], ["O", 0.1141, 0.3102, 0.6423], ["Ti", 0.7122, 0.9374, 0.3076], ["Y", 0.4053, 0.8415, 0.2973], ["Y", 0.084, 0.2252, 0.0276], ["Y", 0.4856, 0.5101, 0.3132], ["O", 0.3732, 0.6389, 0.8267], ["O", 0.8747, 0.8208, 0.6648], ["O", 0.1112, 0.0813, 0.622], ["O", 0.7224, 0.7987, 0.4131], ["O", 0.7221, 0.7421, 0.8601], ["O", 0.5563, 0.9442, 0.8488], ["O", 0.4002, 0.1088, 0.6236], ["O", 0.1736, 0.0326, 0.0961], ["O", 0.1676, 0.624, 0.1338], ["Y", 0.6232, 0.3059, 0.9971], ["Ti", 0.9125, 0.0824, 0.9007], ["Ti", 0.6568, 0.6942, 0.5484], ["Y", 0.7341, 0.9322, 0.757], ["O", 0.3081, 0.4309, 0.2648], ["O", 0.5206, 0.736, 0.9991], ["O", 0.8094, 0.6308, 0.538], ["O", 0.3716, 0.889, 0.4868], ["O", 0.2063, 0.5001, 0.7327], ["O", 0.5433, 0.1181, 0.0714], ["Y", 0.6769, 0.6409, 0.0399], ["Ti", 0.2234, 0.8297, 0.5134], ["O", 0.553, 0.9602, 0.3229], ["O", 0.6287, 0.6025, 0.6953], ["Ti", 0.0733, 0.1996, 0.5275], ["Y", 0.8765, 0.1475, 0.2525], ["Y", 0.1519, 0.3156, 0.2927], ["Y", 0.5685, 0.4331, 0.6242], ["O", 0.7321, 0.0269, 0.1691], ["O", 0.6014, 0.832, 0.6229], ["O", 0.9725, 0.8842, 0.9124], ["O", 0.3971, 0.3182, 0.6968]]}, "run_times": ["r²SCAN and HSE06 on the channel's crystal in our DFT code (8 atoms): 8 s on 16 vCPUs (Intel Xeon).", "melt, quench and vibrations of the glass with PET-MAD, 6 runs (104 atoms): 2,164 to 2,673 s each on 4 vCPUs (AMD EPYC).", "r²SCAN relaxation of the glass in our DFT code, 6 runs (104 atoms): 203 to 1,506 s each on 16 vCPUs (AMD EPYC, Intel Xeon).", "levels of the glass in our DFT code, once with HSE06 and twice with dielectric-dependent PBE0, 6 runs (104 atoms): 273 to 730 s each on 16 vCPUs (AMD EPYC, Intel Xeon).", "melt and quench of the insulator on the channel with PET-MAD, 10 runs (271 atoms): 1,185 to 1,852 s each on 16 vCPUs (AMD EPYC).", "r²SCAN relaxation of the stack in our DFT code, 10 runs (367 atoms): 269 to 738 s each on 16 vCPUs (Intel Xeon)."]}